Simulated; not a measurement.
{"formula": "Sr4V2O4(Se2O5)(SeO3)4", "space_group": "Fdd2", "property": "the gap in a hybrid whose exact exchange follows the crystal's screening at every distance", "method": {"name": "a range-separated dielectric-dependent hybrid, starting from the crystal as relaxed in r²SCAN", "program": "dft", "run_in": "DD-RSH-CAM with spin–orbit coupling", "in_general": "DD-RSH-CAM (Chen et al., 2018, Phys. Rev. Materials 2, 073803) has full exact exchange at short range, and at long range a share 1/ε∞, by r²SCAN. Elements beyond Ni bring spin–orbit coupling, except beside some lanthanides. Zero-point motion is omitted. On 37 semiconductors without O or Cu, at measured cells, its mean error was 0.16 eV, and plain HSE06's 0.22. Many oxides' gaps are 0.5 to 1 eV too wide. The DFT code gives the permittivity, the screening and the levels. Our own scripts fit the range, and find the band edges, taking levels between the k-mesh's points from a like hybrid of shorter range.", "caveats": ["Where a band edge is made of d levels whose shell isn't full, DD-RSH-CAM's gap can be far too wide: by 1 to 3 eV in the monoxides from MnO to NiO (Liu et al., 2020, J. Phys.: Condens. Matter 32, 015502). In our tests it is 0.7 eV too wide in TiO₂, whose shell is empty, and in LiCoO₂, whose cobalt has no moment, it is 6.5 eV where HSE06 gives 4.2."]}, "notes": ["The DFT code calculated the crystal as relaxed in r²SCAN, with no atom moved, and made its orbitals self-consistent in the dielectric-dependent hybrid DD-RSH-CAM. Here its share of exact exchange falls from 100% at short range to 29.6% at long range, and the rest is PBE's. The share is half way down when two electrons are 0.36 Å apart.", "Where a band edge is made of d levels whose shell isn't full, DD-RSH-CAM's gap can be far too wide: by 1 to 3 eV in the monoxides from MnO to NiO (Liu et al., 2020, J. Phys.: Condens. Matter 32, 015502). In our tests it is 0.7 eV too wide in TiO₂, whose shell is empty, and in LiCoO₂, whose cobalt has no moment, it is 6.5 eV where HSE06 gives 4.2."], "structure": {"cell": {"a": 12.15, "b": 25.342, "c": 12.896}, "sites": [["Sr", "16b", 0.1076, 0.2142, 0], ["Sr", "16b", 0.1209, 0.3775, 0.9769], ["V", "16b", 0.1072, 0.1303, 0.2554], ["Se", "16b", 0.0992, 0.0617, 0.9579], ["Se", "16b", 0.1082, 0.4497, 0.7235], ["Se", "16b", 0.1233, 0.0235, 0.507], ["O", "8a", 0, 0, 0.44], ["O", "16b", 0.0156, 0.4236, 0.5312], ["O", "16b", 0.0339, 0.4056, 0.7978], ["O", "16b", 0.0388, 0.2131, 0.5551], ["O", "16b", 0.0474, 0.0524, 0.8367], ["O", "16b", 0.0585, 0.165, 0.1596], ["O", "16b", 0.0696, 0.0504, 0.6146], ["O", "16b", 0.0703, 0.1546, 0.3978], ["O", "16b", 0.0768, 0.2166, 0.802], ["O", "16b", 0.0808, 0.3279, 0.46], ["O", "16b", 0.0871, 0.3706, 0.1891]], "relaxed_in": "r²SCAN", "starting_structure": "a measured one from the Crystallography Open Database"}, "values": {"band_gap_by_DD-RSH-CAM_in_eV": 5.95, "excess_of_the_least_direct_gap_over_the_band_gap_by_DD-RSH-CAM_in_eV": 0, "electronic_permittivity_by_r²SCAN": 3.38, "inverse_range_of_the_screening_in_Å⁻¹": 1.34}, "notes_on_the_results": {"notes": ["The share at long range is the inverse of the electronic permittivity, which by perturbation theory in r²SCAN is 3.38, the mean of the principal values 3.26, 3.33 and 3.56.", "The inverse range, μ = 1.34 Å⁻¹, is fitted to the screening, as calculated at 2250 wavevectors in the random-phase approximation on r²SCAN's bands.", "Band gap in DD-RSH-CAM, with spin–orbit coupling: 5.95 eV, direct, at Γ. Without the coupling the band gap is 5.96 eV."]}, "run_times": {"this_calculation": ["r²SCAN DFPT permittivity and Born charges with their ground state (66 atoms, 9 k-points, further k-points of its own for the field's response): 66 s on 16 vCPUs (AMD EPYC).", "RPA@r²SCAN dielectric matrix at one q-point with its ground state (66 atoms, 1 k-point, 4,141 empty bands, 100 eV screening cutoff): 5.3 min on 16 vCPUs (AMD EPYC).", "DD-RSH-CAM single point (66 atoms, 9 k-points): 4.4 min on 32 vCPUs (AMD EPYC).", "DD-RSH-CAM's screened stand-in single point with band energies (66 atoms, 9 k-points, bands at 4 k-points): 7.3 min on 32 vCPUs (AMD EPYC).", "r²SCAN+SOC single point with band energies (66 atoms, 9 k-points, with a search for the band edges over many further k-points): 94 s on 16 vCPUs (AMD EPYC).", "DD-RSH-CAM+SOC single point (66 atoms, 9 k-points): 17 h on 16 vCPUs (Intel Xeon).", "DD-RSH-CAM's screened stand-in+SOC single point with band energies (66 atoms, 9 k-points, bands at 1 k-point): 5.4 h on 8 vCPUs (AMD EPYC).", "Together these used 321 vCPU-hours."]}}